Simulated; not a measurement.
{"series": "the step X• + HF → X–F + H (X is the site's own atom), at the dangling bonds in a stack of Si₃N₄ on the polar faces of GaN", "what_changes": "the site", "about": "These values are gathered from the members' own records, and the series may have further members that aren't given here. A pair of members is compared in the methods that have both. The methods disagree on it if two put it in opposite orders, each by more than any stated margin, and it's otherwise too close to tell if one is within that margin. Signs are counted likewise. A percentage is null where the mean size is within the margin. Agreement between methods doesn't show that they're right.", "quantities": [{"quantity": "the barrier from the start, in eV", "methods_and_checks": ["Plane-wave PAW DFT, with waves that fade out about a cutoff of 510 eV and end at 561, the one k-point (¼, ¼, ¼) and 0.01 eV of Gaussian smearing. A learned potential proposed each route, and r²SCAN and HSE06 each relaxed its ends and its elastic band, unless a member's note says otherwise. The other hybrids are single points on HSE06's path, and the other functionals on r²SCAN's. Each member has its own lowest route, so the partner atoms can differ, as well as what the series changes. A route has a start and an end. Each is this route's own local minimum, with the reactants or the products side by side, and their lowest form can lie well under it. A site alone was relaxed once from the clean stack's structure, with no search for lower forms. Against 10 measured activation energies of H₂'s reaction with dangling bonds and of the H's loss, with zero-point terms, HSE06 was 0.35 eV off on average (16% of their size). That missed our marks, but beat predicting no change between like cases. The others' mean misses were: HISS 0.36 eV (17%), r²SCAN 0.39 eV (18%). At the Si and Ge of a channel, its barriers counted from H₂ in the gas were on average 0.33 eV too low (21%), and its energies to free an H atom 0.48 eV too high (18%). Some of the measured barriers count from H₂ dissolved in the oxide, which could move that first error by 0.1 eV (6%) either way. Those are all in Si, SiGe, SiC or SiO₂, and no other material's, passivant's or step's energy was checked."], "members": [{"member": "a dangling bond on Ga, backed by three N, at H159, 0.6 Å into the GaN from interface 1, the Ga face, (0001), of GaN under Si₃N₄", "note": "In HSE06 and r²SCAN the H that is given off ends bonded to N291, and not as a free atom. In HSE06 and r²SCAN the program warned that an end may lie above its minimum, which would make the barrier from it too low. In HSE06 the start lies under 0.03 eV below the top, and so is hardly a minimum. In HSE06 the path from the start has to climb at least 0.23 eV out of a well past the top, which is more than its barrier. So no rate is given that way. In HSE06 and r²SCAN the path passes a well of at least 0.23 eV, so it is more than one step, and only one of its tops was climbed. In HSE06 the path dips at least 0.20 eV under its end on that side of the top, so the barrier from that dip is higher. In r²SCAN the path dips at least 0.11 eV under its end on that side of the top, so the barrier from that dip is higher.", "HSE06": 0.02, "HISS": 0.04, "LC-ωPBE": 0.06, "r²SCAN": 0.05, "r²SCAN+rVV10": 0.05, "RPBE": 0.0}, {"member": "a dangling bond on Si, backed by three N, at H166, 5.1 Å into the amorphous Si₃N₄ from interface 2, the N face, (000-1), of GaN under Si₃N₄", "note": "In HSE06 and r²SCAN the start reacted as it relaxed, so it was relaxed again with Si165–F293 held apart, at about a learned potential's distance. It is no minimum, and energies that count from it depend on that distance. In HSE06 the path from the end has to climb at least 1.49 eV out of a well past the top, which is more than its barrier. So no rate is given that way. In HSE06 and r²SCAN the top still has the end's bonds unstretched. They change between other images, where a top of their own wasn't climbed, and could be higher. In HSE06 the path passes a well of at least 1.49 eV, so it is more than one step, and only one of its tops was climbed. In HSE06 the path dips at least 1.49 eV under its start on that side of the top, so the barrier from that dip is higher. In r²SCAN the path from the end has to climb at least 1.57 eV out of a well past the top, which is more than its barrier. So no rate is given that way. In r²SCAN the path passes a well of at least 1.57 eV, so it is more than one step, and only one of its tops was climbed. In r²SCAN the path dips at least 1.57 eV under its start on that side of the top, so the barrier from that dip is higher.", "HSE06": 0.38, "HISS": 0.39, "LC-ωPBE": 0.43, "r²SCAN": 0.19, "r²SCAN+rVV10": 0.18, "RPBE": 0.38}, {"member": "a dangling bond on Si, backed by three N, at H168, 1.0 Å into the amorphous Si₃N₄ from interface 2, the N face, (000-1), of GaN under Si₃N₄", "note": "In HSE06 and r²SCAN the H that is given off ends bonded to N5, and not as a free atom. In HSE06 and r²SCAN the top is that of the reactants' approach, and F293–H294 breaks between later images, so no rates are given. ", "HSE06": 0.27, "HISS": 0.27, "LC-ωPBE": 0.27, "r²SCAN": 0.27, "r²SCAN+rVV10": 0.27, "RPBE": 0.26}], "agreement": {"margin": 0.05, "all methods": {"on_each_member's_sign": {"agree": 2, "disagree": 0, "too_close_to_tell": 1}, "on_each_pair's_order": {"agree": 2, "disagree": 1}}, "HISS against HSE06": {"on_each_member's_sign": {"agree": 2, "disagree": 0, "too_close_to_tell": 1}, "on_each_pair's_order": {"agree": 3, "disagree": 0}, "mean_difference": 0.01, "mean_absolute_difference_as_percent_of_the_mean_size": 4.5, "mean_absolute_difference_in_changes_between_members_as_percent_of_their_mean_size": 5.6}, "LC-ωPBE against HSE06": {"on_each_member's_sign": {"agree": 2, "disagree": 0, "too_close_to_tell": 1}, "on_each_pair's_order": {"agree": 3, "disagree": 0}, "mean_difference": 0.03, "mean_absolute_difference_as_percent_of_the_mean_size": 13.4, "mean_absolute_difference_in_changes_between_members_as_percent_of_their_mean_size": 13.9}, "r²SCAN against HSE06": {"on_each_member's_sign": {"agree": 2, "disagree": 0, "too_close_to_tell": 1}, "on_each_pair's_order": {"agree": 2, "disagree": 1}, "mean_difference": -0.0533, "mean_absolute_difference_as_percent_of_the_mean_size": 32.8, "mean_absolute_difference_in_changes_between_members_as_percent_of_their_mean_size": 61.1}, "r²SCAN+rVV10 against HSE06": {"on_each_member's_sign": {"agree": 2, "disagree": 0, "too_close_to_tell": 1}, "on_each_pair's_order": {"agree": 2, "disagree": 1}, "mean_difference": -0.0567, "mean_absolute_difference_as_percent_of_the_mean_size": 34.3, "mean_absolute_difference_in_changes_between_members_as_percent_of_their_mean_size": 63.9}, "RPBE against HSE06": {"on_each_member's_sign": {"agree": 2, "disagree": 0, "too_close_to_tell": 1}, "on_each_pair's_order": {"agree": 3, "disagree": 0}, "mean_difference": -0.01, "mean_absolute_difference_as_percent_of_the_mean_size": 4.5, "mean_absolute_difference_in_changes_between_members_as_percent_of_their_mean_size": 5.6}}}, {"quantity": "the top's height over the separated reactants, with the site neutral, any molecule in the gas and any carrier at the band edge of GaN, in eV", "methods_and_checks": ["Plane-wave PAW DFT, with waves that fade out about a cutoff of 510 eV and end at 561, the one k-point (¼, ¼, ¼) and 0.01 eV of Gaussian smearing. A learned potential proposed each route, and r²SCAN and HSE06 each relaxed its ends and its elastic band, unless a member's note says otherwise. The other hybrids are single points on HSE06's path, and the other functionals on r²SCAN's. Each member has its own lowest route, so the partner atoms can differ, as well as what the series changes. A route has a start and an end. Each is this route's own local minimum, with the reactants or the products side by side, and their lowest form can lie well under it. A site alone was relaxed once from the clean stack's structure, with no search for lower forms. Against 10 measured activation energies of H₂'s reaction with dangling bonds and of the H's loss, with zero-point terms, HSE06 was 0.35 eV off on average (16% of their size). That missed our marks, but beat predicting no change between like cases. The others' mean misses were: HISS 0.36 eV (17%), r²SCAN 0.39 eV (18%). At the Si and Ge of a channel, its barriers counted from H₂ in the gas were on average 0.33 eV too low (21%), and its energies to free an H atom 0.48 eV too high (18%). Some of the measured barriers count from H₂ dissolved in the oxide, which could move that first error by 0.1 eV (6%) either way. Those are all in Si, SiGe, SiC or SiO₂, and no other material's, passivant's or step's energy was checked."], "members": [{"member": "a dangling bond on Ga, backed by three N, at H159, 0.6 Å into the GaN from interface 1, the Ga face, (0001), of GaN under Si₃N₄", "note": "In HSE06 and r²SCAN the H that is given off ends bonded to N291, and not as a free atom. In HSE06 and r²SCAN the program warned that an end may lie above its minimum, which would make the barrier from it too low. In HSE06 the start lies under 0.03 eV below the top, and so is hardly a minimum. In HSE06 the path from the start has to climb at least 0.23 eV out of a well past the top, which is more than its barrier. So no rate is given that way. In HSE06 and r²SCAN the path passes a well of at least 0.23 eV, so it is more than one step, and only one of its tops was climbed. In HSE06 the path dips at least 0.20 eV under its end on that side of the top, so the barrier from that dip is higher. In r²SCAN the path dips at least 0.11 eV under its end on that side of the top, so the barrier from that dip is higher.", "HSE06": 0.89, "HISS": 0.83, "LC-ωPBE": 0.78, "r²SCAN": 0.63, "r²SCAN+rVV10": 0.42, "RPBE": 1.43}, {"member": "a dangling bond on Si, backed by three N, at H166, 5.1 Å into the amorphous Si₃N₄ from interface 2, the N face, (000-1), of GaN under Si₃N₄", "note": "In HSE06 and r²SCAN the start reacted as it relaxed, so it was relaxed again with Si165–F293 held apart, at about a learned potential's distance. It is no minimum, and energies that count from it depend on that distance. In HSE06 the path from the end has to climb at least 1.49 eV out of a well past the top, which is more than its barrier. So no rate is given that way. In HSE06 and r²SCAN the top still has the end's bonds unstretched. They change between other images, where a top of their own wasn't climbed, and could be higher. In HSE06 the path passes a well of at least 1.49 eV, so it is more than one step, and only one of its tops was climbed. In HSE06 the path dips at least 1.49 eV under its start on that side of the top, so the barrier from that dip is higher. In r²SCAN the path from the end has to climb at least 1.57 eV out of a well past the top, which is more than its barrier. So no rate is given that way. In r²SCAN the path passes a well of at least 1.57 eV, so it is more than one step, and only one of its tops was climbed. In r²SCAN the path dips at least 1.57 eV under its start on that side of the top, so the barrier from that dip is higher.", "HSE06": 0.27, "HISS": 0.23, "LC-ωPBE": 0.3, "r²SCAN": -0.15, "r²SCAN+rVV10": -0.35, "RPBE": 0.63}, {"member": "a dangling bond on Si, backed by three N, at H168, 1.0 Å into the amorphous Si₃N₄ from interface 2, the N face, (000-1), of GaN under Si₃N₄", "note": "In HSE06 and r²SCAN the H that is given off ends bonded to N5, and not as a free atom. In HSE06 and r²SCAN the top is that of the reactants' approach, and F293–H294 breaks between later images, so no rates are given. ", "HSE06": 0.18, "HISS": 0.09, "LC-ωPBE": 0.11, "r²SCAN": -0.04, "r²SCAN+rVV10": -0.24, "RPBE": 0.62}], "agreement": {"margin": 0.05, "all methods": {"on_each_member's_sign": {"agree": 1, "disagree": 2}, "on_each_pair's_order": {"agree": 2, "disagree": 1}}, "HISS against HSE06": {"on_each_member's_sign": {"agree": 3, "disagree": 0}, "on_each_pair's_order": {"agree": 3, "disagree": 0}, "mean_difference": -0.0633, "mean_absolute_difference_as_percent_of_the_mean_size": 14.2, "mean_absolute_difference_in_changes_between_members_as_percent_of_their_mean_size": 7.0}, "LC-ωPBE against HSE06": {"on_each_member's_sign": {"agree": 3, "disagree": 0}, "on_each_pair's_order": {"agree": 3, "disagree": 0}, "mean_difference": -0.05, "mean_absolute_difference_as_percent_of_the_mean_size": 15.7, "mean_absolute_difference_in_changes_between_members_as_percent_of_their_mean_size": 19.7}, "r²SCAN against HSE06": {"on_each_member's_sign": {"agree": 1, "disagree": 1, "too_close_to_tell": 1}, "on_each_pair's_order": {"agree": 2, "disagree": 1}, "mean_difference": -0.3, "mean_absolute_difference_as_percent_of_the_mean_size": 67.2, "mean_absolute_difference_in_changes_between_members_as_percent_of_their_mean_size": 28.2}, "r²SCAN+rVV10 against HSE06": {"on_each_member's_sign": {"agree": 1, "disagree": 2}, "on_each_pair's_order": {"agree": 2, "disagree": 1}, "mean_difference": -0.503, "mean_absolute_difference_as_percent_of_the_mean_size": 112.7, "mean_absolute_difference_in_changes_between_members_as_percent_of_their_mean_size": 28.2}, "RPBE against HSE06": {"on_each_member's_sign": {"agree": 3, "disagree": 0}, "on_each_pair's_order": {"agree": 2, "disagree": 0, "too_close_to_tell": 1}, "mean_difference": 0.447, "mean_absolute_difference_as_percent_of_the_mean_size": 100.0, "mean_absolute_difference_in_changes_between_members_as_percent_of_their_mean_size": 25.4}}}, {"quantity": "the reaction energy between the separated reactants and products, in eV", "methods_and_checks": ["Plane-wave PAW DFT, with waves that fade out about a cutoff of 510 eV and end at 561, the one k-point (¼, ¼, ¼) and 0.01 eV of Gaussian smearing. A learned potential proposed each route, and r²SCAN and HSE06 each relaxed its ends and its elastic band, unless a member's note says otherwise. The other hybrids are single points on HSE06's path, and the other functionals on r²SCAN's. Each member has its own lowest route, so the partner atoms can differ, as well as what the series changes. A route has a start and an end. Each is this route's own local minimum, with the reactants or the products side by side, and their lowest form can lie well under it. A site alone was relaxed once from the clean stack's structure, with no search for lower forms. Against 10 measured activation energies of H₂'s reaction with dangling bonds and of the H's loss, with zero-point terms, HSE06 was 0.35 eV off on average (16% of their size). That missed our marks, but beat predicting no change between like cases. The others' mean misses were: HISS 0.36 eV (17%), r²SCAN 0.39 eV (18%). At the Si and Ge of a channel, its barriers counted from H₂ in the gas were on average 0.33 eV too low (21%), and its energies to free an H atom 0.48 eV too high (18%). Some of the measured barriers count from H₂ dissolved in the oxide, which could move that first error by 0.1 eV (6%) either way. Those are all in Si, SiGe, SiC or SiO₂, and no other material's, passivant's or step's energy was checked."], "members": [{"member": "a dangling bond on Ga, backed by three N, at H159, 0.6 Å into the GaN from interface 1, the Ga face, (0001), of GaN under Si₃N₄", "note": "In HSE06 and r²SCAN the H that is given off ends bonded to N291, and not as a free atom. In HSE06 and r²SCAN the program warned that an end may lie above its minimum, which would make the barrier from it too low. In HSE06 the start lies under 0.03 eV below the top, and so is hardly a minimum. In HSE06 the path from the start has to climb at least 0.23 eV out of a well past the top, which is more than its barrier. So no rate is given that way. In HSE06 and r²SCAN the path passes a well of at least 0.23 eV, so it is more than one step, and only one of its tops was climbed. In HSE06 the path dips at least 0.20 eV under its end on that side of the top, so the barrier from that dip is higher. In r²SCAN the path dips at least 0.11 eV under its end on that side of the top, so the barrier from that dip is higher.", "HSE06": 0.35, "HISS": 0.12, "LC-ωPBE": 0.06, "r²SCAN": 0.21, "r²SCAN+rVV10": 0.1, "RPBE": 0.86}, {"member": "a dangling bond on Si, backed by three N, at H166, 5.1 Å into the amorphous Si₃N₄ from interface 2, the N face, (000-1), of GaN under Si₃N₄", "note": "In HSE06 and r²SCAN the start reacted as it relaxed, so it was relaxed again with Si165–F293 held apart, at about a learned potential's distance. It is no minimum, and energies that count from it depend on that distance. In HSE06 the path from the end has to climb at least 1.49 eV out of a well past the top, which is more than its barrier. So no rate is given that way. In HSE06 and r²SCAN the top still has the end's bonds unstretched. They change between other images, where a top of their own wasn't climbed, and could be higher. In HSE06 the path passes a well of at least 1.49 eV, so it is more than one step, and only one of its tops was climbed. In HSE06 the path dips at least 1.49 eV under its start on that side of the top, so the barrier from that dip is higher. In r²SCAN the path from the end has to climb at least 1.57 eV out of a well past the top, which is more than its barrier. So no rate is given that way. In r²SCAN the path passes a well of at least 1.57 eV, so it is more than one step, and only one of its tops was climbed. In r²SCAN the path dips at least 1.57 eV under its start on that side of the top, so the barrier from that dip is higher.", "HSE06": -0.54, "HISS": -0.73, "LC-ωPBE": -0.72, "r²SCAN": -0.68, "r²SCAN+rVV10": -0.78, "RPBE": -0.07}, {"member": "a dangling bond on Si, backed by three N, at H168, 1.0 Å into the amorphous Si₃N₄ from interface 2, the N face, (000-1), of GaN under Si₃N₄", "note": "In HSE06 and r²SCAN the H that is given off ends bonded to N5, and not as a free atom. In HSE06 and r²SCAN the top is that of the reactants' approach, and F293–H294 breaks between later images, so no rates are given. ", "HSE06": -0.65, "HISS": -0.83, "LC-ωPBE": -0.84, "r²SCAN": -0.77, "r²SCAN+rVV10": -0.87, "RPBE": -0.23}], "agreement": {"margin": 0.05, "all methods": {"on_each_member's_sign": {"agree": 3, "disagree": 0}, "on_each_pair's_order": {"agree": 3, "disagree": 0}}, "HISS against HSE06": {"on_each_member's_sign": {"agree": 3, "disagree": 0}, "on_each_pair's_order": {"agree": 3, "disagree": 0}, "mean_difference": -0.2, "mean_absolute_difference_as_percent_of_the_mean_size": 39.0, "mean_absolute_difference_in_changes_between_members_as_percent_of_their_mean_size": 5.0}, "LC-ωPBE against HSE06": {"on_each_member's_sign": {"agree": 3, "disagree": 0}, "on_each_pair's_order": {"agree": 3, "disagree": 0}, "mean_difference": -0.22, "mean_absolute_difference_as_percent_of_the_mean_size": 42.9, "mean_absolute_difference_in_changes_between_members_as_percent_of_their_mean_size": 11.0}, "r²SCAN against HSE06": {"on_each_member's_sign": {"agree": 3, "disagree": 0}, "on_each_pair's_order": {"agree": 3, "disagree": 0}, "mean_difference": -0.133, "mean_absolute_difference_as_percent_of_the_mean_size": 26.0, "mean_absolute_difference_in_changes_between_members_as_percent_of_their_mean_size": 2.0}, "r²SCAN+rVV10 against HSE06": {"on_each_member's_sign": {"agree": 3, "disagree": 0}, "on_each_pair's_order": {"agree": 3, "disagree": 0}, "mean_difference": -0.237, "mean_absolute_difference_as_percent_of_the_mean_size": 46.1, "mean_absolute_difference_in_changes_between_members_as_percent_of_their_mean_size": 3.0}, "RPBE against HSE06": {"on_each_member's_sign": {"agree": 3, "disagree": 0}, "on_each_pair's_order": {"agree": 3, "disagree": 0}, "mean_difference": 0.467, "mean_absolute_difference_as_percent_of_the_mean_size": 90.9, "mean_absolute_difference_in_changes_between_members_as_percent_of_their_mean_size": 9.0}}}]}